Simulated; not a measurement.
{"formula": "BaIn2(P2O7)2", "space_group": "C2/c", "property": "band gap under pressure", "method": {"name": "r²SCAN, from cells of slightly less and more volume with the shape and atoms relaxed, at 0 K", "program": "dft", "known_error": "In our tests of r²SCAN on nine mostly stiff crystals without moments, the gap's dE/d ln V was on average 1.0 eV from the measured one and its dE/dP 7 meV per GPa, though a soft crystal's error per GPa can be many times that."}, "notes": ["The remaining notes are on the crystal's structure and ground state.", "The gap in r²SCAN is typically 20 to 30% too narrow, by our tests."], "caution": "Some of these results are doubtful; see the notes after them.", "structure": {"cell": {"a": 10.946, "b": 10.685, "c": 9.914, "beta": 103.54}, "sites": [["Ba", "4c", 0.25, 0.25, 0], ["In", "4a", 0, 0, 0], ["In", "4e", 0, 0.4462, 0.25], ["P", "8f", 0.0559, 0.309, 0.5605], ["P", "8f", 0.2245, 0.0449, 0.3002], ["O", "8f", 0.0158, 0.1785, 0.5941], ["O", "8f", 0.0373, 0.402, 0.9017], ["O", "8f", 0.0683, 0.3198, 0.4129], ["O", "8f", 0.1347, 0.0863, 0.1666], ["O", "8f", 0.1637, 0.0143, 0.418], ["O", "8f", 0.187, 0.4386, 0.2143], ["O", "8f", 0.1905, 0.3301, 0.6639]], "relaxed_in": "r²SCAN", "starting_structure": "a calculated one from the Materials Project"}, "values": {"gap_slope_with_pressure_meV_per_GPa": null, "gap_slope_with_log_volume_eV": null, "least_direct_gap_slope_with_log_volume_eV": null, "hydrostatic_bulk_modulus_GPa": 55.0}, "ground_state": {"method": "r²SCAN", "program": "dft", "energy_above_hull_meV_per_atom": 0, "band_gap_eV": 5.02, "magnetic_order": "none"}, "notes_on_the_results": {"notes": ["With 2% less and more volume (steps of 0.02 in ln V), and the shape and atoms relaxed, the pressure changes by +1.12 and −1.08 GPa, which is a bulk modulus of 55.0 GPa. Each 1% of volume changes a by 0.17%, b by 0.40% and c by 0.46%, and the angles too.", "The r²SCAN gap changes by +88 meV when squeezed and by −98 meV when stretched. Those make no single slope. The squeezed side alone gives a dE/d ln V of −4.41 eV and the stretched side −4.91, and neither counts as a result.", "The least direct gap changes by +110 meV when squeezed and by −125 meV when stretched. Those make no single slope. The squeezed side alone gives a dE/d ln V of −5.51 eV and the stretched side −6.26, and neither counts as a result."]}, "run_times": {"this_property": ["r²SCAN relaxation in a fixed cell, 7 runs (42 atoms, 75 k-points): from 27 s (2 steps) to 65 s (7 steps) on 16 vCPUs (AMD EPYC), summing to 5.7 min.", "r²SCAN single point with band energies, 3 runs (42 atoms, 18 k-points): from 22 s (bands at 52 k-points) to 24 s (bands at 51 k-points) on 16 vCPUs (AMD EPYC), summing to 70 s.", "Together these used 1.8 vCPU-hours."]}}